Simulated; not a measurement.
{"formula": "SrCN2", "space_group": "R-3m", "property": "point defect", "of": {"defect": "Na on Sr's site"}, "method": {"name": "HSE06 supercell at one k-point, with the atoms held where r²SCAN left them after a search in PBEsol, and corrected for its size", "program": "VASP 6.6.1, with our DFT code for the band gap and the permittivities, and pydefect 0.10.1 for the correction", "known_error": "Only two deep acceptors' levels were checked, which were 0.06 and 0.13 eV deeper than measured; it binds localised holes less deeply than our study in r²SCAN, by up to 2 eV in the widest gaps."}, "notes": ["Charges from +1 to −1 were calculated, in a supercell of 48 atoms whose images lie 9.7 Å apart. There, at one mean-value k-point, away from Γ, VASP relaxed five defect structures with PBEsol, and then, with r²SCAN, the best at each charge that the defect held. A relaxation stops, often at its first step in the second functional, once it is predicted to gain under 4 meV more in the first or 8 meV in the second, and that gain is counted. One that runs out of steps may have up to 50 meV left. The size correction (after Kumagai and Oba) uses a static permittivity of 6.2 to 9.5 by axis.", "Only the nearest neighbours are listed, so longer bonds may be left out.", "The remaining notes are on the crystal's structure and ground state.", "The gap in r²SCAN is typically 20 to 30% too narrow, by our tests."], "caution": "Some of these results are doubtful; see the notes after them.", "values": {"host_band_gap_eV": 4.38, "stable_charges": [0, -1], "further_charges_may_be_stable": true, "transition_levels": [{"charges": "0/-1", "above_valence_band_eV": null, "below_conduction_band_eV": null}]}, "structure": {"cell": {"a": 3.973, "c": 15.095}, "sites": [["Sr", "3a", 0, 0, 0], ["C", "3b", 0, 0, 0.5], ["N", "6c", 0, 0, 0.4185]], "relaxed_in": "r²SCAN", "starting_structure": "a measured one from the Crystallography Open Database"}, "ground_state": {"method": "r²SCAN", "program": "our DFT code", "energy_above_hull_meV_per_atom": 0, "magnetic_order": "none"}, "notes_on_the_results": {"notes": ["VASP then ran HSE06 on two of the defect's structures and on the perfect cell, with the atoms held. Those are the states that were stable in r²SCAN or might become so, and the hybrid hasn't tested any other charge. The valence-band top is the perfect cell's highest level, moved by r²SCAN's step from its k-point to the true top, and the gap of 4.4 eV is HSE06's by our DFT code.", "As the Fermi level rises through the gap, the defect's charge goes from 0 to −1. (0/−1) isn't settled: at a charge of 0, the study in r²SCAN, with self-interaction taken out, traps its hole, and the hybrid binds it less than that study does, and by under 0.6 eV if at all, on a structure from that study. It isn't known whether the defect can turn positive.", "Counting from the valence-band top, the study from r²SCAN's energies, in the same gap, has (0/−1) at 1.11 eV. That study's energy at a charge of 0 isn't plain r²SCAN's, whose self-interaction tends to spread a carrier. The trapped hole's energy is taken from its orbital, as calculated in the same structure without that carrier.", "At a charge of −1, it has 6 N at 2.67 Å, where Sr had 6 N at 2.63 Å.", "With self-interaction taken out, the study in r²SCAN traps a hole 1.11 eV from the valence-band top, at a charge of 0. Methods can differ by half an eV or more on such a carrier, even on one structure.", "These further numbers aren't settled. A state at a charge of 0 isn't counted, since a carrier is bound less than in r²SCAN with its self-interaction taken out. If it is counted, then by HSE06's own states, at 0 and −1, (0/−1) lies 0.30 eV above the valence-band top.", "No starting structure put a second hole into the first one's distortion, so a state with two may lie lower than any here, which would deepen its level or add one.", "HSE06 often makes so wide a gap too narrow, by a few tenths of an eV or, in the widest, by over 2 eV, so levels may lie further from one edge or both than is given, and one just inside the true gap may be missed.", "Another form of this crystal is 1 meV per atom lower, so this one may be unstable to a distortion that this supercell can't hold."]}, "run_times": {"this_property": ["Our DFT code, r²SCAN single point (4 atoms, 196 k-points): 4 s on 4 vCPUs (AMD EPYC).", "Our DFT code, HSE06 single point with band energies (4 atoms, 108 k-points, bands at 2 k-points): 7 s on 16 vCPUs (AMD EPYC).", "Our DFT code, r²SCAN single point with band energies (4 atoms, 320 k-points, bands at 4 k-points): 6 s on 4 vCPUs (AMD EPYC).", "Our DFT code, r²SCAN DFPT Γ-point phonons, permittivity and Born charges with their ground state (4 atoms, 196 k-points, further k-points of its own for the field's response): 16 s on 4 vCPUs (AMD EPYC).", "pydefect, finite-size charge corrections, 8 runs: 2 to 5 s each on 4 vCPUs (AMD EPYC), summing to 27 s.", "Its runs, timed or not, include those on the perfect crystal, and the semilocal search for the defect's structures."]}}